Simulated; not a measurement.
{"formula": "Sc3ZnAl3Ge2", "space_group": "P-62m", "property": "surface energy and work function", "of": {"face": "(0 0 0 1)", "terminations": ["Al3Ge2, with Sc3Zn at 1.97 Å beneath it as cut", "Sc3Zn, with Al3Ge2 at 1.97 Å beneath it as cut"]}, "method": {"name": "r²SCAN on a slab", "program": "dft", "known_error": "In our r²SCAN tests, work functions were 0.2 eV too low on average and up to 0.7 (37 faces of 16 crystals), and five elements' mean surface energies within 21% of measurement; compounds' are untested."}, "notes": ["The surface stress is rough: in our test on one face of a metal, it went from 0.8 to 1.9 N/m with the mesh and the thickness.", "The cut breaks 22.5 Sc–Al (3.09 to 3.12 Å), 15.0 Sc–Ge (2.86 Å) and 7.5 Zn–Al (2.58 Å) bonds per nm², for the two new faces together.", "The slab's two sides differ, so its energy and stress are their means, and any pair of numbers is in the order of the terminations.", "The slab is bare and stoichiometric. A learned potential (PET-OMat) chose its cut and starting positions, from which r²SCAN relaxed it, with its middle held. A reconstruction may have been missed, and no other thickness was tried."], "values": {"mean_surface_energy_J_per_m2": 1.65, "work_function_eV": [4.73, 3.94], "mean_tensile_surface_stress_averaged_over_directions_N_per_m": 2.6, "outer_atoms_move_out_from_slab_middle_A": [{"Al": 0.16, "Ge": 0.14}, {"Sc": -0.13, "Zn": 0.29}]}, "structure": {"cell": {"a": 6.797, "c": 3.948}, "sites": [["Sc", "3f", 0.4003, 0, 0], ["Zn", "1a", 0, 0, 0], ["Al", "3g", 0.7551, 0, 0.5], ["Ge", "2d", "1/3", "2/3", 0.5]], "relaxed_in": "r²SCAN", "starting_structure": "a calculated one from the Alexandria database", "slab": {"atoms": 27, "thickness_A": 11.8, "surface_cell": {"a": 6.8, "b": 6.8, "gamma": 120.0}}}, "ground_state": {"method": "r²SCAN", "program": "dft", "energy_above_hull_meV_per_atom": 6, "magnetic_order": "none"}, "run_times": {"this_property": ["The learned potential PET-OMat, first guess at the structure, which DFT may not use (9 atoms): 8 s on 4 vCPUs (AMD EPYC).", "The learned potential PET-OMat, screening and relaxations of candidate slabs, 4 runs (at most 112 atoms): from 26 s (1 face) to 4.9 min (11 faces) on 16 vCPUs (AMD EPYC), summing to 7.5 min.", "r²SCAN relaxation in a fixed cell, 4 runs (cell with vacuum): from 29 s (27 atoms, 36 k-points, 5 steps) to 2.0 min (72 atoms, 20 k-points, 4 steps) on 16 vCPUs (Intel Xeon), summing to 4.5 min.", "r²SCAN single point, 5 runs: from 15 s (27 atoms, 64 k-points, cell with vacuum) to 1.9 min (72 atoms, 35 k-points, cell with vacuum) on 16 vCPUs (Intel Xeon), summing to 4.3 min.", "r²SCAN single point, 3 runs (9 atoms): from 34 s (1,088 k-points) to 2.0 min (1,344 k-points) on 4 vCPUs (Intel Xeon), summing to 3.8 min.", "Together these used 4.6 vCPU-hours.", "These runs were for 4 cuts of its faces together."]}}